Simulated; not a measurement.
{"formula": "Sr2Ag2SeSF2", "space_group": "P4mm", "property": "Pockels effect", "method": {"name": "r²SCAN perturbation theory for χ⁽²⁾, the Raman tensors, the Born charges and the vibrations at Γ, in a clamped cell at 0 K and at low optical frequency", "program": "The DFT code, with our own scripts for combining those by Veithen, Gonze and Ghosez's formula", "known_error": "In our tests on ten bulk crystals with gaps over 1.5 eV in r²SCAN, a main entry was typically 16% from the measured one and 0.6 to 1.3 times it, but three or four times off against films of AlN and GaN, and other entries were rougher."}, "notes": ["r is in Voigt's notation, with x, y and z along a, b and c. Symmetry gives the entries that aren't listed, and all change sign in the inverted crystal.", "Each largest value is over all polarisations of the light and directions of the field. The field's sense, which isn't given, is the one that makes r positive, and its parts' signs follow that.", "A field E changes the refractive index n by −n³rE/2.", "The remaining notes are on the crystal's structure and ground state.", "r²SCAN puts Cu's and Ag's filled d levels too high, so such a compound's gap is typically 0.6 to 1.1 eV too narrow, and can close."], "values": {"largest_r_pm_per_V": 0.35, "largest_n3r_pm_per_V": 2.95, "largest_n3r_over_the_permittivity_along_the_field_pm_per_V": 0.25, "of_the_largest_r": {"light_polarised": "along c", "field": "along c", "electrons_part_pm_per_V": -0.15, "ions_part_pm_per_V": 0.5, "clamped_permittivity_along_the_field": 11.8, "vibrations_that_give_most": [{"frequency_cm-1": 142, "part_pm_per_V": -1.6, "kinetic_energy": "63% on Se, 19% on Ag and 13% on Sr"}, {"frequency_cm-1": 164, "part_pm_per_V": 1.21, "kinetic_energy": "79% on Sr and 13% on S"}, {"frequency_cm-1": 221, "part_pm_per_V": 0.94, "kinetic_energy": "61% on S, 16% on Se and 14% on Sr"}]}, "r_pm_per_V": {"r33": 0.35, "r13": -0.22, "r51": -0.08}, "electrons_parts_pm_per_V": {"r33": -0.15, "r13": -0.19, "r51": -0.24}, "ions_parts_pm_per_V": {"r33": 0.5, "r13": -0.03, "r51": 0.16}, "refractive_indices_for_light_polarised": {"across c": 2.291, "along c": 2.043}}, "structure": {"cell": {"a": 4.113, "c": 9.226}, "sites": [["Ag", "2c", 0.5, 0, 0], ["Sr", "1a", 0, 0, 0.3355], ["Sr", "1b", 0.5, 0.5, 0.6381], ["Se", "1a", 0, 0, 0.7975], ["S", "1b", 0.5, 0.5, 0.1881], ["F", "2c", 0.5, 0, 0.4876]], "relaxed_in": "r²SCAN", "starting_structure": "a calculated one from the Open Quantum Materials Database"}, "ground_state": {"method": "r²SCAN", "program": "dft", "energy_above_hull_meV_per_atom": 1, "magnetic_order": "none"}, "notes_on_the_results": {"notes": ["The electrons' response keeps r²SCAN's own gap, which is about 1.6 eV on its k-mesh, though a mesh can miss the band edges. The cell is clamped, as above its acoustic resonances, so the part that a piezoelectric strain adds is left out.", "An assumed error of 0.06 eV/Å² in the force constants could change the largest r by about 0.04 pm/V.", "The product n³r is largest for about the same light and field as r.", "The ratio of n³r to the clamped permittivity along the field is largest for about the same light and field as r."]}, "run_times": {"this_property": ["r²SCAN DFPT Raman tensors and χ⁽²⁾ with their ground state (8 atoms, 108 k-points, 500-point k-mesh for the density and further k-points of its own for the field's response): 5.8 min on 16 vCPUs (Intel Xeon).", "r²SCAN DFPT Γ-point phonons, permittivity and Born charges with their ground state (8 atoms, 100 k-points, further k-points of its own for the field's response): 41 s on 16 vCPUs (AMD EPYC).", "Together these used 1.7 vCPU-hours."]}}